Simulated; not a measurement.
{"formula": "Hf2Te3Se", "space_group": "P-3m1", "property": "orbital make-up of the electronic states", "method": {"name": "r²SCAN+rVV10, with Löwdin's projections of the states", "program": "our DFT code", "known_error": "In our tests on 61 crystals, our DFT code and VASP agreed within 0.05 eV on a centre and 1 point on a share nine times in ten, but another choice of orbitals often changes a share by 10 to 60% of itself, and typically moves a centre by 0.1 eV, or by 0.3 for an early metal's d and 0.7 for a metal's p."}, "notes": ["Our DFT code projects the states on free atoms' orbitals, made orthogonal by Löwdin's method, and our own script averages over energy, so counts and shares are approximate.", "A shell's centre is the mean energy of the middle 80% of its filled states, over all its element's atoms, and its marks are the means around their 10% and 90% points. Its count includes its share of the bonds, so a formally empty shell has one too.", "Energies are from the Fermi level, and states are counted down to −17 eV. A shell may have gaps between its marks, so its centre is a mean and needn't be a level. Weight in a distant band can pull a mark far out, and the centre too.", "Densities of states are of both spins, and are converged to about 5%, except beside narrow peaks and in dips. Those at the Fermi level are averaged over about 0.1 eV, so beside a steep edge they take in its tail.", "The rest of the states lies in shells that aren't named, such as most elements' outer s, or in no orbital, as between the atoms. Most metals' empty p shells aren't projected on, so their neighbours' counts and shares take in part of that weight.", "These states are calculated without spin–orbit coupling, which would split Hf 5d, Se 4p and Te 5p."], "caution": "The crystal's structure or ground state is in some doubt; see the notes after the results.", "structure": {"cell": {"a": 7.824, "c": 6.712}, "sites": [["Hf", "1a", 0, 0, 0], ["Hf", "3e", 0.5, 0, 0], ["Te", "6i", 0.1666, 0.8334, 0.2654], ["Se", "2d", "1/3", "2/3", 0.7825]], "relaxed_in": "r²SCAN+rVV10", "starting_structure": "a calculated one from the Alexandria database"}, "values": {"filled_shells": {"Hf 5d": {"electrons_per_atom": 2.8, "centre_eV": null, "lower_mark_eV": null, "upper_mark_eV": -1.7}, "Te 5s": {"electrons_per_atom": 1.8, "centre_eV": -11.25, "lower_mark_eV": -11.9, "upper_mark_eV": -8.0}, "Te 5p": {"electrons_per_atom": 4.4, "centre_eV": -2.8, "lower_mark_eV": -4.7, "upper_mark_eV": -1.2}, "Se 4p": {"electrons_per_atom": 4.5, "centre_eV": -3.36, "lower_mark_eV": -4.9, "upper_mark_eV": -1.7}}, "states_at_the_fermi_level_per_eV_per_atom": 0.072, "mean_states_per_eV_per_atom_in_ranges_from_the_fermi_level": {"−1.5 to 0 eV": 0.33, "−0.3 to 0 eV": 0.071, "0 to 0.3 eV": 0.15, "0 to 1.5 eV": 0.44}, "shares_at_the_fermi_level_percent": {"Hf 5d": 46, "Te 5p": 44, "Se 4p": 5, "Te 5s": 1, "the rest": 3}, "states_at_the_fermi_level_per_eV_per_atom_of_its_element": {"Hf 5d": 0.1, "Te 5s": 0.001, "Te 5p": 0.064, "Se 4p": 0.024}}, "ground_state": {"method": "r²SCAN+rVV10", "program": "our DFT code", "energy_above_hull_meV_per_atom": 11, "magnetic_order": "none"}, "notes_on_the_results": {"notes": ["Part of Hf 5d lies far down, among the s bands, which pull its lower mark down to −9.2 eV, and can pull its centre too, which comes out at −3.45 eV, so neither is given as a value.", "Within 1.5 eV of the Fermi level the density of states, per eV and atom and averaged over about 0.1 eV, is highest (0.89) at the lower end of that range. Within 1.5 eV of the Fermi level it is lowest (0.053) at −0.05 eV.", "The remaining notes are on the crystal's structure and ground state.", "The ground state's bands, in r²SCAN+rVV10, touch or overlap only slightly, and that functional can close a real gap.", "Spin–orbit coupling takes the ground state's density of states at the Fermi level from 0.07 to 0.11 per eV per atom."]}, "run_times": {"this_property": ["Our DFT code, r²SCAN+rVV10 single point with density of states (12 atoms, 6×6×6 k-mesh, 10×10×10 k-mesh for the density of states): 41 s on 16 vCPUs (Intel Xeon)."]}}